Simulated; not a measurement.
{"fragment": "CH3OH", "formula": "CH4O", "face": "HfSi(210)", "about": "Part of a network of reactions for the thermal atomic layer deposition of HfSi on itself. The slab was cut from the crystal at rev-vdW-DF2's lattice (a = 6.878, b = 3.778, c = 5.234 Å), and is 6.0 Å thick, with its lowest 42% of atoms held and Si outermost. In rev-vdW-DF2 it had the lowest surface energy of 39 endings of 9 low-index faces that aren't polar, each in its smallest cell, at chemical potentials midway between those of the film's equilibria with its two neighbouring solids. In rev-vdW-DF2's tests of this slab with Cl, CO and an adatom, a finer k-mesh than the energies' moved an energy of adsorption by up to 0.004 eV (0.2%), a wider cell (where the site was the same) by 0.009 eV (0.5%), and more held layers by 0.07 eV (4.1%), where the percentages are of those energies' mean size.", "method": "Plane-wave PAW DFT. rev-vdW-DF2 made the structures and vibrations, from starts that learned potentials proposed, and r²SCAN+rVV10, optB88-vdW and RPBE are single points on those structures. optB88-vdW is close kin to rev-vdW-DF2, so their agreement shows little, and RPBE has no dispersion, so it binds large fragments too weakly. A star marks what is adsorbed. Each fragment is alone in its cell on a clean face, where a film that grows is crowded and rough. Energies are electronic, with no zero-point energy unless they say so. The slab is Hf24Si24, with its lowest 20 atoms held, in a cell of 1.07 nm² by 22.5 Å, with a dipole correction. Its k-mesh is 2×2 shifted for structures and 3×3 for energies, which are extrapolated from a Gaussian smearing of 0.2 eV. Each energy had a search for lower electronic states. rev-vdW-DF2's also tested for a magnet, and the other methods have spin only where it found one. Free molecules and solids were relaxed in rev-vdW-DF2 too, in cells and meshes of their own, and each method has one cutoff for them and the slab. Atoms count as bonded within 1.22 times the sum of their covalent radii plus 0.1 Å, and hollows of different stacking aren't told apart. Wavenumbers are with the slab held still, so by the reduced mass the stretch of a bond to one of its atoms is too low, by up to about half where that atom is much the lighter.", "search": "The learned potential PET-MAD relaxed 40 starts, which were made by docking it at random sites. It then tried 16 changes to the lowest. Another learned potential relaxed 96 more starts. DFT relaxed 5 of the proposed structures.", "known_errors": ["Against 9 binding energies of H, O and small molecules on Ru, Rh and Ir, derived from measurements, the mean absolute error was 0.33 eV (29% of the mean size) in rev-vdW-DF2, 0.49 (43%) in r²SCAN+rVV10, 0.33 (29%) in optB88-vdW and 0.29 (25%) in RPBE. In rev-vdW-DF2, all of them were too strong. RPBE's error is mostly that of NH₃ and two alkanes, which it binds too weakly or not at all. In rev-vdW-DF2, 7 differences between them of over 0.2 eV (0.61 on average) were 25% off, and 100% had the right sign. So rev-vdW-DF2 missed our pass mark (0.2 eV and 25%, with differences under 50% off and 85% right in sign). Trends between faces are barely tested. No measured case had a halogen, a precursor or a large ligand, or was on Mo or a compound.", "A random 75 early fragments were searched again, about three times as hard and from another seed. In rev-vdW-DF2 that found a state over 0.1 eV lower (3% of a mean formation energy) in 6 of them, by at most 0.8 eV. The larger ones among them had had about 50 to 65 starts on PET-MAD, where later ones have 112."], "adsorption_energy_eV": {"reaction": "CH3OH(g) → CH3OH*", "rev-vdW-DF2": -1.16, "r²SCAN+rVV10": -1.28, "optB88-vdW": -1.2, "RPBE": -0.61, "range": "0.67 eV, 63% of their mean size (0.12 eV without RPBE)", "signs": "agree"}, "formation_energy_eV": {"reaction": "CH4(g) + H2O(g) → CH3OH* + H2(g)", "rev-vdW-DF2": 0.02, "r²SCAN+rVV10": 0.0, "optB88-vdW": -0.04, "RPBE": 0.67, "range": "0.71 eV, 389% of their mean size (0.06 eV without RPBE)", "signs": "differ, but only by RPBE's"}, "desorption": {"about": "Whole, by detailed balance with an ideal gas, assuming that every collision sticks with no barrier, on 15 sites a nm². It may react sooner. The adsorbate's atoms vibrate harmonically on a rigid slab, with imaginary modes and those under 50 cm⁻¹ raised to that, which understates the entropy of what is loosely bound.", "°C": [200, 300, 400], "rev-vdW-DF2_zero_point_change_on_adsorbing_eV": 0.05, "free_energy_of_adsorption_at_10_Pa_eV": {"rev-vdW-DF2": [0.03, 0.27, 0.5], "r²SCAN+rVV10": [-0.09, 0.14, 0.38], "optB88-vdW": [0.0, 0.23, 0.46], "RPBE": [0.58, 0.81, 1.04]}, "log10_rate_constant_per_s": {"rev-vdW-DF2": [4.5, 6.4, 7.8], "r²SCAN+rVV10": [3.2, 5.4, 6.9], "optB88-vdW": [4.1, 6.1, 7.5], "RPBE": [10.3, 11.2, 11.9], "range": [7.1, 5.8, 5.0], "range_without_RPBE": [1.3, 1.0, 0.9]}}, "in_rev-vdW-DF2": {"bonded": "O to 1 Hf", "bonds_to_the_slab_Å": {"O5–Hf(s)": [2.27]}, "own_bonds_Å": {"C1–H2": 1.1, "C1–H3": 1.1, "C1–H4": 1.1, "C1–O5": 1.45, "O5–H6": 0.98}, "bader_charge_e": -0.03, "bader_charges_e": {"C1": 0.44, "H2": 0.03, "H3": 0.05, "H4": 0.03, "O5": -1.14, "H6": 0.57}, "work_function_eV": {"clean": 4.4, "with_it": 3.69}, "d_band_centre_of_the_bonded_atoms_when_clean_eV": 1.36, "largest_move_of_a_slab_atom_Å": 0.12, "wavenumbers_cm-1": "43 73 112 144 195 283 461 963 1041 1136 1283 1414 1435 1443 2940 3022 3053 3501", "poses_and_their_eV_above_it_on_the_structures_mesh": [["O to 1 Hf", 0.0], ["O to 1 Hf", 0.03], ["O to 1 Hf", 0.05]], "structure_Å": "C1 0.00 0.00 2.81; H2 -0.87 0.64 2.58; H3 0.93 0.55 2.61; H4 -0.03 -0.34 3.85; O5 0.02 -1.16 1.93; H6 -0.77 -1.72 2.08; Hf(s) 0.33 -1.22 -0.31"}, "run_times": ["a search for a fragment's poses with the learned potential PET-MAD (54 atoms): 110 s on 16 vCPUs (Intel Xeon).", "relaxations with a learned potential, and not DFT (54 atoms): 11 s on one shared H100.", "rev-vdW-DF2 relaxation of a slab, 6 runs (48 to 54 atoms): 69 to 296 s each on 16 vCPUs (AMD EPYC, Intel Xeon).", "rev-vdW-DF2 single point on a slab, with a search for lower electronic states, 3 runs (48 to 54 atoms): 25 to 248 s each on 16 vCPUs (AMD EPYC, Intel Xeon).", "r²SCAN+rVV10 single point on a slab, with a search for lower electronic states, 2 runs (48 to 54 atoms): 90 to 261 s each on 16 vCPUs (AMD EPYC, Intel Xeon).", "optB88-vdW single point on a slab, with a search for lower electronic states, 2 runs (48 to 54 atoms): 50 to 78 s each on 16 vCPUs (AMD EPYC).", "RPBE single point on a slab, with a search for lower electronic states, 2 runs (48 to 54 atoms): 24 to 63 s each on 16 vCPUs (AMD EPYC, Intel Xeon).", "rev-vdW-DF2 force constants of an adsorbate by finite differences in the DFT code (54 atoms): 332 s on 16 vCPUs (AMD EPYC)."]}